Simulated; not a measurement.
{"formula": "SrH2BrF8", "space_group": "P-1", "property": "refractive index and optical absorption", "method": {"name": "r²SCAN by independent particles, moved to HSE06's gap, without excitons, local fields, phonons or spin–orbit coupling", "program": "dft", "known_error": "We have no test on magnets, and in our tests on 54 other crystals with direct gaps over 1.2 eV, it missed the refractive index measured below the gap by 3% on average."}, "notes": ["The onsets share the error of HSE06's gap. We have no test on such magnets, and in our tests on 44 magnetic insulators of 3d metals HSE06 missed the measured gap by 0.7 eV on average.", "The remaining notes are on the crystal's structure and ground state.", "r²SCAN can choose the wrong magnetic order, or give one to a crystal that really has none."], "caution": "Some of these results are doubtful; see the notes after them.", "structure": {"cell": {"a": 4.342, "b": 5.907, "c": 6.728, "alpha": 77.71, "beta": 96.63, "gamma": 106.53}, "sites": [["Sr", "1a", 0, 0, 0], ["H", "2i", 0.3169, 0.6341, 0.8861], ["Br", "1g", 0, -0.5, 0.5], ["F", "2i", 0.2376, 0.3576, 0.3796], ["F", "2i", 0.2178, 0.4306, 0.8677], ["F", "2i", 0.2212, 0.8082, 0.3722], ["F", "2i", 0.3947, 0.825, 0.8923]], "relaxed_in": "r²SCAN", "starting_structure": "a calculated one from the Alexandria database"}, "values": {"refractive_index_at_long_wavelengths": 1.66, "electronic_permittivity": 2.75, "refractive_index_at_589_nm": 1.8, "refractive_index_at_589_nm_by_polarisation": {"at 42° from b": 1.7, "at 27° from a": 1.78, "at 23° from c": 1.92}, "birefringence_at_long_wavelengths": 0.151, "birefringence_at_589_nm": 0.226, "abbe_number": null, "onset_of_direct_absorption_at_1_per_μm_eV": 2.26, "onset_above_band_gap_eV": 0.05, "onset_of_direct_absorption_at_10_per_μm_eV": 2.26, "direct_absorption_at_589_nm_per_μm": 0, "efficiency_of_an_ideal_solar_cell_0.5_μm_thick_by_direct_absorption_percent": 6.2}, "ground_state": {"method": "r²SCAN", "program": "dft", "energy_above_hull_meV_per_atom": 95, "magnetic_order": "antiferromagnetic"}, "notes_on_the_results": {"notes": ["Every transition is moved up by 1.22 eV, which makes the least direct gap 2.26 eV, as in HSE06. The band gap in HSE06 is 2.21 eV, and without phonons nothing is absorbed between the two.", "The transition across r²SCAN's least direct gap is weak: its Kane energy 2|p|²/m is 0.03 eV, as a mean over polarisations. No transition at that point up to 3.0 eV higher has a mean Kane energy of 1 eV. But absorption is strong just above that gap, so the transition across the least direct gap doesn't describe the edge.", "Up to 9 eV, the mean ε₂, smoothed by 0.1 eV, has 5 peaks, of which the lowest in energy and the most prominent are 1.9 at 2.9 eV, 1.7 at 3.7 eV, 4.6 at 6.8 eV and 4.8 at 7.3 eV.", "The mean index rises by 0.0509 from 656 to 486 nm, for an Abbe number of 15.8, which doesn't count, since the crystal absorbs at or near those wavelengths.", "Sunlight (AM1.5G) offers 10.4 mA/cm² above the band gap of 2.21 eV, of which a film 500 nm thick on a mirror, with no reflection at its front, absorbs 3.6. With only the radiative loss of a perfect absorber with that gap, a film's efficiency would be 6.2%. That is as uncertain as the absorption near the edge.", "The shift exceeds the gap that it corrects, so the strength of the absorption near the edge is uncertain. Where that absorption is strong, the index is uncertain too, even at long wavelengths. In a magnet one shift for all transitions is crude, and those within an ion's own shell, which colour many such crystals, are missing. Local fields, which are strong in a molecule or a molecular ion, would lower the index most along its bonds, and can halve the birefringence.", "The remaining notes are on the crystal's structure and ground state.", "Where a spin is spread over several atoms, as here, the gap in r²SCAN was typically about half of HSE06's in our tests."]}, "run_times": {"this_property": ["HSE06 single point with band energies (24 atoms, 36 k-points, bands at 6 k-points, spin-polarised): 57 s on 16 vCPUs (AMD EPYC).", "r²SCAN single point with independent-particle optics (24 atoms, 147 k-points, 156 bands, k·p interpolation between the k-points, spin-polarised): 4.8 min on 16 vCPUs (Intel Xeon).", "r²SCAN single point with independent-particle optics (24 atoms, 147 k-points, 1 k-point for the optics, 41 empty bands, spin-polarised): 55 s on 16 vCPUs (Intel Xeon).", "Together these used 1.8 vCPU-hours."]}}